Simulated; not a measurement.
{"guest": "B", "face": "Mo(321)", "about": "B on the face and between the atoms under it. That bears on whether it gathers at the face of a growing film of Mo, or is buried in it. The face was cut from the crystal with a = 3.15 Å. It has narrow (110) terraces, between close-packed steps.", "coverage": "1 B atom in the cell, or 1.8 on each nm²", "method": "Plane-wave PAW DFT in VASP 6.6.1, with its usual datasets at 450 eV. rev-vdW-DF2 made the structures, from the proposals of the learned potential PET-MAD. RPBE, BEEF-vdW and r²SCAN+rVV10 are single points on those, with all lengths scaled to each one's own lattice. The face is an ideal one, in a small cell with no other defect, and energies are electronic unless they say otherwise. The slab is Mo39, 9.9 Å thick with its lowest 12 atoms held, in a cell of 0.56 nm² by 23.6 Å. Its k-mesh is 3×3 for structures and 4×5 shifted for energies, which are extrapolated from a Gaussian smearing of 0.2 eV, and have a dipole correction. The slab's runs have no spin, and each state was tested for a magnet from one start in rev-vdW-DF2. Against rev-vdW-DF2's, lengths are +0.9% in RPBE, +0.6% in BEEF-vdW, +0.0% in r²SCAN+rVV10. A depth is measured from the surface that a ball of radius 4 Å traces as it rolls over the film's nuclei. An atom is on the face where that is negative, shallow down to 2.15 Å, and deep from there to 4.3 Å.", "search": "PET-MAD relaxed 224 starts of the atom, on the face and under it, and found 20 minima that leave the other atoms on their sites. DFT relaxed the lowest few of each zone, and also started in up to three shallow holes where PET-MAD has no minimum. A zone's state is the lowest that ended there. Any structure in which whole planes of the film had slid was set aside, even if lower, since these values are for the unfaulted film. PET-MAD then tried 66 bands between near minima, and 48 pushes of the atom. A top is the highest saddle that DFT converged on the lowest route that was found between two states, and was followed down on both sides. A route may begin at any site on the face whose depth is less than −0.8 Å, since moves along the face are taken to be easier. A lower state or route may exist, and a hop this near the face needn't have the bulk's barrier. Last, as a test, each buried state with a film atom over 0.6 Å off its clean site was shaken at random, by about 0.08 Å an atom, and relaxed again. One such shake can miss an unstable state.", "known_errors": ["Our check against measurements, mostly quoted ones, had only lone atoms in pure metals, with no halogen and only two on a lattice site. It added the interstitials' zero-point energies. For the deepest H's energy against the enthalpy of solution in the bulk, in 14 cases (H), rev-vdW-DF2 was off by a mean 0.11 eV (24% of their mean size), and by 21% in the changes between them, which met our mark. The first figure is 42% in RPBE, 52% in BEEF-vdW and 23% in r²SCAN+rVV10. For the face's state against the deepest, beside the enthalpy of segregation, in 15 cases (C, S, Si and H), rev-vdW-DF2 was off by a mean 0.29 eV (23% of their mean size), and by 56% in the changes between them, which missed our mark. The first figure is 25% in RPBE, 25% in BEEF-vdW and 30% in r²SCAN+rVV10. Those on a lattice site were off by 0.70 eV (50%) and 0.75 eV (79%), against measurements that we had marked beforehand as weak.", "For the barriers against measured ones, most of which are of diffusion in the bulk and were set beside the inner hop's, in 15 cases (C, H, N and O), rev-vdW-DF2 was off by a mean 0.24 eV (18% of their mean size), and by 34% in the changes between them, which missed our mark. The first figure is 17% in RPBE, 19% in BEEF-vdW and 19% in r²SCAN+rVV10.", "In random samples, the differences between a case's states and tops moved by a mean 0.01 eV (1% of their mean size) and at most 0.10 eV, in 174 cases, with two more k-points each way in rev-vdW-DF2. Lone atoms' formation energies then moved by a mean 0.01 eV (1% of their mean size) and at most 0.14 eV, in 171 cases. The Bader charges' grid wasn't tested.", "Our DFT code, a second code with its own datasets, differed on the energies between states and tops by a mean 0.02 eV (1% of their mean size) and at most 0.14 eV, in 122 cases, and in r²SCAN+rVV10 by a mean 0.02 eV (1% of their mean size) and at most 0.15 eV, in 122 cases. It didn't repeat the formation energies.", "On lattice sites, a larger slab moved those differences in rev-vdW-DF2 by a mean 0.11 eV (13% of their mean size) and at most 0.53 eV, in 18 cases, and the formation energies by a mean 0.09 eV (5% of their mean size) and at most 0.59 eV, in 20 cases.", "Between the atoms, a larger slab moved those differences in rev-vdW-DF2 by a mean 0.08 eV (4% of their mean size) and at most 0.37 eV, in 9 cases, and the formation energies by a mean 0.05 eV (4% of their mean size) and at most 0.20 eV, in 9 cases.", "With three times the starts, on the same potential, 1 of 119 states and 1 of 15 tops were new or over 0.05 eV lower."], "states": {"on the face": {"formation_energy_eV": {"from": "BH3 less 3/2 H2, in the gas", "rev-vdW-DF2": -1.28, "RPBE": -1.01, "BEEF-vdW": -1.07, "r²SCAN+rVV10": -1.31, "range": "0.30 eV, 26% of their mean size", "signs": "agree"}, "in_rev-vdW-DF2": {"depth_Å": -1.28, "height_over_the_clean_face's_outermost_atoms_Å": 0.2, "nearest_neighbours_Å": {"Mo": [2.17, 2.27, 2.3, 2.32]}, "bader_charge_e": -0.7, "largest_move_of_a_film_atom_Å": 0.14, "strain_energy_of_the_film_without_its_guests_on_the_structures_mesh_eV": 0.2, "wavenumbers_cm-1": "310 363 488", "it_and_its_neighbours_Å": "B 0.00 0.00 0.20; Mo -1.22 -0.37 -1.56; Mo 0.61 2.01 -0.65; Mo 0.61 -2.21 0.05; Mo 1.60 -0.35 -1.44"}}, "shallow": {"formation_energy_eV": {"from": "BH3 less 3/2 H2, in the gas", "rev-vdW-DF2": -0.28, "RPBE": -0.05, "BEEF-vdW": -0.11, "r²SCAN+rVV10": -0.15, "range": "0.23 eV, 156% of their mean size", "signs": "agree"}, "energy_over_that_on_the_face_eV": {"rev-vdW-DF2": 1.0, "RPBE": 0.95, "BEEF-vdW": 0.96, "r²SCAN+rVV10": 1.16, "range": "0.21 eV, 21% of their mean size", "signs": "agree"}, "in_rev-vdW-DF2": {"depth_Å": 1.57, "height_over_the_clean_face's_outermost_atoms_Å": -2.51, "nearest_neighbours_Å": {"Mo": [2.03, 2.09, 2.18, 2.2, 2.2, 2.22]}, "bader_charge_e": -0.85, "largest_move_of_a_film_atom_Å": 0.75, "strain_energy_of_the_film_without_its_guests_on_the_structures_mesh_eV": 1.57, "wavenumbers_cm-1": "578 582 797", "it_and_its_neighbours_Å": "B 0.00 0.00 -2.51; Mo -0.97 0.26 -0.75; Mo 1.23 -0.34 -4.17; Mo -1.62 -0.30 -3.95; Mo 1.91 0.17 -1.43; Mo 0.17 2.11 -3.11; Mo 0.12 -2.20 -2.28"}}, "deep": {"formation_energy_eV": {"from": "BH3 less 3/2 H2, in the gas", "rev-vdW-DF2": 0.4, "RPBE": 0.55, "BEEF-vdW": 0.51, "r²SCAN+rVV10": 0.55, "range": "0.15 eV, 30% of their mean size", "signs": "agree"}, "energy_over_that_on_the_face_eV": {"rev-vdW-DF2": 1.68, "RPBE": 1.56, "BEEF-vdW": 1.58, "r²SCAN+rVV10": 1.86, "range": "0.30 eV, 18% of their mean size", "signs": "agree"}, "in_rev-vdW-DF2": {"depth_Å": 4.09, "height_over_the_clean_face's_outermost_atoms_Å": -5.18, "nearest_neighbours_Å": {"Mo": [1.99, 2.01, 2.21, 2.21, 2.21, 2.22]}, "bader_charge_e": -0.9, "largest_move_of_a_film_atom_Å": 0.57, "strain_energy_of_the_film_without_its_guests_on_the_structures_mesh_eV": 1.83, "wavenumbers_cm-1": "563 566 902", "it_and_its_neighbours_Å": "B 0.00 0.00 -5.18; Mo -1.11 0.33 -3.56; Mo 1.16 -0.32 -6.79; Mo 0.02 -2.17 -4.79; Mo 0.03 2.16 -5.65; Mo 1.81 0.25 -3.94; Mo -1.75 -0.26 -6.52"}}}, "barriers": {"rates": "By transition-state theory for one atom, at kT/h over the highest in free energy of the top and the two states, with no tunnelling or count of equivalent paths. Only that atom vibrates, harmonically and as in rev-vdW-DF2, with modes under 50 cm⁻¹ raised to that. At a top it has the two modes across its own motion.", "°C": [200, 300, 400], "from the face to the shallow state": {"route": "PET-MAD's route has 6 saddles, of which DFT tried the highest 3.", "inward": {"barrier_eV": {"rev-vdW-DF2": 2.12, "RPBE": 2.0, "BEEF-vdW": 2.03, "r²SCAN+rVV10": 2.31, "range": "0.31 eV, 15% of their mean size"}, "rev-vdW-DF2_zero_point_change_to_the_top_eV": 0.01, "rev-vdW-DF2_prefactor_at_300_°C_per_s": "4.5e+12", "log10_rate_constant_per_s": {"rev-vdW-DF2": [-10.0, -6.0, -3.3], "RPBE": [-8.7, -5.0, -2.3], "BEEF-vdW": [-9.0, -5.3, -2.6], "r²SCAN+rVV10": [-12.0, -7.7, -4.7], "range": [3.3, 2.7, 2.4]}}, "outward": {"barrier_eV": {"rev-vdW-DF2": 1.12, "RPBE": 1.04, "BEEF-vdW": 1.07, "r²SCAN+rVV10": 1.15, "range": "0.11 eV, 10% of their mean size"}, "rev-vdW-DF2_zero_point_change_to_the_top_eV": -0.04, "rev-vdW-DF2_prefactor_at_300_°C_per_s": "1.0e+13", "log10_rate_constant_per_s": {"rev-vdW-DF2": [1.5, 3.5, 5.0], "RPBE": [2.3, 4.2, 5.6], "BEEF-vdW": [2.0, 4.0, 5.4], "r²SCAN+rVV10": [1.1, 3.2, 4.7], "range": [1.2, 1.0, 0.9]}}, "top_in_rev-vdW-DF2": {"depth_Å": 0.61, "height_over_the_clean_face's_outermost_atoms_Å": -1.25, "nearest_neighbours_Å": {"Mo": [2.05, 2.07, 2.11, 2.23, 2.39, 2.49]}, "bader_charge_e": -0.73, "largest_move_of_a_film_atom_Å": 0.73, "strain_energy_of_the_film_without_its_guests_on_the_structures_mesh_eV": 2.69, "wavenumbers_cm-1": "507 741", "it_and_its_neighbours_Å": "B 0.00 0.00 -1.25; Mo 0.93 1.82 -1.20; Mo -0.81 -0.82 0.47; Mo -1.29 -1.24 -2.38; Mo 1.58 -1.05 -2.42; Mo -2.00 1.31 -1.38; Mo 2.13 -0.54 -0.08"}, "minima_on_its_two_sides_in_rev-vdW-DF2": {"outer": {"is": "on the face", "depth_Å": -0.17, "eV_against_the_top_on_the_structures_mesh": -1.27}, "inner": {"is": "shallow", "depth_Å": 1.02, "eV_against_the_top_on_the_structures_mesh": -0.54}}}, "from the shallow state to the deep state": {"route": "PET-MAD's route has 6 saddles, of which DFT tried the highest 3. DFT tried the tops of 2 routes.", "inward": {"barrier_eV": {"rev-vdW-DF2": 1.93, "RPBE": 1.85, "BEEF-vdW": 1.87, "r²SCAN+rVV10": 2.04, "range": "0.19 eV, 10% of their mean size"}, "rev-vdW-DF2_zero_point_change_to_the_top_eV": -0.03, "rev-vdW-DF2_prefactor_at_300_°C_per_s": "8.9e+12", "log10_rate_constant_per_s": {"rev-vdW-DF2": [-7.3, -3.7, -1.2], "RPBE": [-6.5, -3.0, -0.6], "BEEF-vdW": [-6.7, -3.2, -0.8], "r²SCAN+rVV10": [-8.5, -4.7, -2.0], "range": [2.0, 1.7, 1.4]}}, "outward": {"barrier_eV": {"rev-vdW-DF2": 1.25, "RPBE": 1.25, "BEEF-vdW": 1.25, "r²SCAN+rVV10": 1.34, "range": "0.09 eV, 7% of their mean size"}, "rev-vdW-DF2_zero_point_change_to_the_top_eV": -0.04, "rev-vdW-DF2_prefactor_at_300_°C_per_s": "9.0e+12", "log10_rate_constant_per_s": {"rev-vdW-DF2": [0.0, 2.3, 3.9], "RPBE": [0.1, 2.3, 4.0], "BEEF-vdW": [0.0, 2.3, 3.9], "r²SCAN+rVV10": [-0.9, 1.5, 3.3], "range": [1.0, 0.8, 0.7]}}, "top_in_rev-vdW-DF2": {"depth_Å": 3.35, "height_over_the_clean_face's_outermost_atoms_Å": -3.86, "nearest_neighbours_Å": {"Mo": [2.04, 2.04, 2.07, 2.09]}, "bader_charge_e": -0.74, "largest_move_of_a_film_atom_Å": 0.52, "strain_energy_of_the_film_without_its_guests_on_the_structures_mesh_eV": 2.41, "wavenumbers_cm-1": "662 737", "it_and_its_neighbours_Å": "B 0.00 0.00 -3.86; Mo 0.72 1.91 -3.83; Mo -1.44 -1.01 -4.89; Mo -0.55 -0.21 -1.87; Mo 1.55 -0.85 -4.98"}, "minima_on_its_two_sides_in_rev-vdW-DF2": {"outer": {"is": "deep", "depth_Å": 2.93, "eV_against_the_top_on_the_structures_mesh": -1.19}, "inner": {"is": "deep", "depth_Å": 3.58, "eV_against_the_top_on_the_structures_mesh": -1.1}}}}, "run_times": ["rev-vdW-DF2 single points on a crystal at several volumes in VASP (1 atoms): 353 s on 16 vCPUs (AMD EPYC).", "RPBE single points on a crystal at several volumes in VASP (1 atoms): 25 s on 16 vCPUs (AMD EPYC).", "BEEF-vdW single points on a crystal at several volumes in VASP (1 atoms): 420 s on 16 vCPUs (AMD EPYC).", "r²SCAN+rVV10 single points on a crystal at several volumes in VASP (1 atoms): 94 s on 16 vCPUs (AMD EPYC).", "a search with the learned potential PET-MAD, 6 runs (39 to 40 atoms): 20 to 1,467 s each on 16 vCPUs (AMD EPYC, Intel Xeon).", "rev-vdW-DF2 relaxation of a slab in VASP, with the learned potential PET-MAD choosing the steps, 13 runs (39 to 40 atoms): 373 to 1,696 s each on 16 vCPUs (AMD EPYC, Intel Xeon).", "rev-vdW-DF2 single point on a slab in VASP, with Bader's charges by critic2, 8 runs (39 to 40 atoms): 414 to 846 s each on 16 vCPUs (AMD EPYC, Intel Xeon).", "RPBE, BEEF-vdW and r²SCAN+rVV10 single points on a slab in VASP, 6 runs (39 to 40 atoms): 2,334 to 4,776 s each on 16 vCPUs (AMD EPYC, Intel Xeon).", "rev-vdW-DF2 test for spin in VASP (39 atoms): 1,044 s on 16 vCPUs (AMD EPYC).", "rev-vdW-DF2 test for spin, force constants of a guest, and single point without it in VASP, 5 runs (40 atoms): 1,822 to 7,260 s each on 16 vCPUs (AMD EPYC, Intel Xeon).", "rev-vdW-DF2 search for a saddle in VASP, with the learned potential PET-MAD choosing the steps, 7 runs (40 atoms): 982 to 2,001 s each on 16 vCPUs (AMD EPYC, Intel Xeon).", "rev-vdW-DF2 relaxations from a saddle's two sides in VASP, with the learned potential PET-MAD choosing the steps, 2 runs (40 atoms): 2,044 to 3,136 s each on 16 vCPUs (AMD EPYC, Intel Xeon).", "rev-vdW-DF2 relaxation of a molecule, and its single points in four functionals, in VASP, 2 runs (2 to 4 atoms): 132 to 462 s each on 16 vCPUs (AMD EPYC)."]}